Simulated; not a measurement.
{"material": "amorphous Ta₀.₇P₀.₃O₂.₅ on InGaSb₂", "family": "amorphous insulators on silicon, germanium and other cubic channels", "design": {"channel": "InGaSb2", "host": "Ta", "guest": "P", "share": 0.3, "nitrogen": 0}, "what": "one periodic stack of amorphous Ta₀.₇P₀.₃O₂.₅ and InGaSb₂(001), with two interfaces", "formula": "Ga24In24Ta32O127P14Sb40", "method": "A stack is periodic, with two abrupt interfaces on InGaSb₂(001), and has no native oxide, interlayer, hydrogen or fixed charge. Both of the channel's faces end in Ga and In. The insulator has just enough extra anions to take the electrons of the faces' cut bonds. The channel is an unstrained, ordered cell of eight atoms, and not a random alloy. The insulator was melted and quenched between the faces by the learned potential PET-MAD, with every mass set to 25 u, under restraints that keep the channel whole, its back bonds free of anions, the anions apart and the film unpolarised. Then r²SCAN relaxed it for up to about eight steps at one k-point, with the channel's inner planes held, and lined up the two sides by the potentials at their atoms. The insulator's edges are medians over 6 cells of the glass alone, which PET-MAD quenched and r²SCAN relaxed. They are from PBE0 with 1/ε∞ of exact exchange, in one snapshot of PET-MAD's zero-point and 300 K vibrations. The channel's edges are HSE06's at r²SCAN's lattice, with the valence edge raised as spin–orbit coupling raises r²SCAN's. The code is our DFT code, but for the channel's lattice and spin–orbit shift and the glass's ε∞, which are VASP's.", "check_against_measurements": {"summary": "This method failed its check, against internal photoemission from one group on 12 channels and photoemission from seven groups on silicon. Between channels, a change in the insulator's conduction edge over the channel's valence edge was 0.68 eV off (root mean square), where 0.5 was allowed and predicting no change gives 0.70. A change of insulator was 0.69 eV off for electrons, against 0.64, and 0.87 for holes, against 0.92. Without silica, both were about twice as far off as predicting no change. Against internal photoemission, the conduction edges of insulators other than silica lay 0.5 eV too low on silicon, on average, and 0.5 eV too high on germanium. Barriers for holes were 0.7 eV too high on average, and Al₂O₃'s and HfO₂'s on silicon 0.9 to 2.3 eV too high. Nine of the alloy channels weren't compared, SiGe among them. The channel's gap, which the barrier for electrons subtracts, is unchecked, as are the density, the permittivity and the bonds.", "properties": {}}, "caveats": ["The potential feels no long-range field, and it sets where the ions near the interface end up, and so the interface's dipole. Melting eight pairs again in r²SCAN moved their mean barriers by up to 0.7 eV, and the standard errors leave that out.", "A stack has a gap if r²SCAN gives it over 0.3 eV at its one k-point. The others are averaged in, and the mean is unsound if they are the majority.", "By our own rule, a cell is partly crystallised if its cations' strongest Bragg peak is over half a perfect crystal's. Glassy ones have 0.15 to 0.4 of it, and some lie between.", "The hybrid's gaps of these glasses can miss those of real films by about 2 eV either way. Silica's is 9.9 eV against a measured 8.9 (Afanas'ev and Stesmans, 2000)."], "caution": "Some of these results are doubtful; see the notes after them.", "this_stack": {"electron_barrier_ev": 1.56, "hole_barrier_ev": 4.399, "r2scan_gap_at_one_k_point_ev": 1.03}, "mean_of_all_stacks": {"electron_barrier_ev": 1.949, "hole_barrier_ev": 4.01, "percent_with_a_gap": 90.0}, "partly_crystallised": false, "strongest_bragg_peak_of_the_cations": 0.166, "mean_atom_of_the_channel_faces": {"bonds_to_insulator_anions": 2.5, "bonds_to_insulator_cations": 0.062, "bonds_along_the_face": 0.0, "share_with_under_four_bonds": 0.0}, "largest_force_left_ev_angstrom": 0.091, "quench_ps": 13.8, "structure_from_learned_potential": {"lattice_angstrom": [[12.697, 0.0, 0.0], [0.0, 12.697, 0.0], [0.0, 0.0, 33.994]], "sites_fractional": [["Ga", 0.9672, 0.9516, 0.4691], ["In", 0.2387, 0.2641, 0.4924], ["Ga", 0.9615, 0.4966, 0.4635], ["In", 0.2913, 0.8073, 0.4809], ["Ga", 0.4962, 0.0017, 0.4396], ["In", 0.7682, 0.2842, 0.468], ["Ga", 0.4868, 0.5337, 0.4592], ["In", 0.738, 0.7818, 0.4733], ["Sb", 0.1087, 0.3638, 0.428], ["Sb", 0.3641, 0.1517, 0.4218], ["Sb", 0.1234, 0.8697, 0.4257], ["Sb", 0.364, 0.6508, 0.4174], ["Sb", 0.6196, 0.39, 0.419], ["Sb", 0.8861, 0.1236, 0.4263], ["Sb", 0.6316, 0.8709, 0.4081], ["Sb", 0.8728, 0.6448, 0.4197], ["Ga", 0.0028, 0.2469, 0.3759], ["In", 0.2496, 0.005, 0.3758], ["Ga", 0.0049, 0.7476, 0.3747], ["In", 0.2445, 0.4954, 0.3773], ["Ga", 0.5008, 0.2555, 0.3749], ["In", 0.7626, 0.0128, 0.3715], ["Ga", 0.498, 0.7456, 0.3709], ["In", 0.7574, 0.5074, 0.3728], ["Sb", 0.1164, 0.125, 0.3268], ["Sb", 0.3836, 0.375, 0.3268], ["Sb", 0.1164, 0.625, 0.3268], ["Sb", 0.3836, 0.875, 0.3268], ["Sb", 0.6164, 0.125, 0.3268], ["Sb", 0.8836, 0.375, 0.3268], ["Sb", 0.6164, 0.625, 0.3268], ["Sb", 0.8836, 0.875, 0.3268], ["Ga", 0.0, 0.0, 0.2801], ["In", 0.25, 0.25, 0.2801], ["Ga", 0.0, 0.5, 0.2801], ["In", 0.25, 0.75, 0.2801], ["Ga", 0.5, 0.0, 0.2801], ["In", 0.75, 0.25, 0.2801], ["Ga", 0.5, 0.5, 0.2801], ["In", 0.75, 0.75, 0.2801], ["Sb", 0.1164, 0.375, 0.2335], ["Sb", 0.3836, 0.125, 0.2335], ["Sb", 0.1164, 0.875, 0.2335], ["Sb", 0.3836, 0.625, 0.2335], ["Sb", 0.6164, 0.375, 0.2335], ["Sb", 0.8836, 0.125, 0.2335], ["Sb", 0.6164, 0.875, 0.2335], ["Sb", 0.8836, 0.625, 0.2335], ["Ga", 0.0, 0.25, 0.1868], ["In", 0.25, 0.0, 0.1868], ["Ga", 0.0, 0.75, 0.1868], ["In", 0.25, 0.5, 0.1868], ["Ga", 0.5, 0.25, 0.1868], ["In", 0.75, 0.0, 0.1868], ["Ga", 0.5, 0.75, 0.1868], ["In", 0.75, 0.5, 0.1868], ["Sb", 0.1164, 0.125, 0.1401], ["Sb", 0.3836, 0.375, 0.1401], ["Sb", 0.1164, 0.625, 0.1401], ["Sb", 0.3836, 0.875, 0.1401], ["Sb", 0.6164, 0.125, 0.1401], ["Sb", 0.8836, 0.375, 0.1401], ["Sb", 0.6164, 0.625, 0.1401], ["Sb", 0.8836, 0.875, 0.1401], ["Ga", 0.998, 0.001, 0.0936], ["In", 0.2518, 0.2483, 0.0904], ["Ga", 0.0047, 0.4959, 0.0928], ["In", 0.2437, 0.7552, 0.0935], ["Ga", 0.4974, 0.004, 0.0972], ["In", 0.7561, 0.244, 0.0918], ["Ga", 0.5079, 0.4908, 0.0954], ["In", 0.7512, 0.7479, 0.0957], ["Sb", 0.1309, 0.3884, 0.0443], ["Sb", 0.3952, 0.1193, 0.0459], ["Sb", 0.125, 0.8903, 0.0455], ["Sb", 0.3889, 0.6226, 0.0556], ["Sb", 0.6286, 0.3828, 0.0463], ["Sb", 0.9011, 0.1305, 0.0459], ["Sb", 0.6218, 0.8861, 0.0558], ["Sb", 0.8859, 0.6298, 0.0499], ["Ga", 0.0093, 0.2963, 0.9882], ["In", 0.2738, 0.993, 0.9928], ["Ga", 0.9924, 0.7711, 0.0054], ["In", 0.2788, 0.5328, 0.9943], ["Ga", 0.5346, 0.233, 0.0029], ["In", 0.7405, 0.0183, 0.0067], ["Ga", 0.5014, 0.7601, 0.017], ["In", 0.782, 0.4921, 0.9968], ["O", 0.9167, 0.853, 0.9692], ["O", 0.4921, 0.1862, 0.6218], ["O", 0.3649, 0.2671, 0.5322], ["Ta", 0.1526, 0.0484, 0.6915], ["O", 0.6915, 0.6786, 0.7817], ["O", 0.665, 0.1703, 0.9833], ["O", 0.828, 0.6189, 0.8283], ["O", 0.125, 0.0128, 0.5788], ["O", 0.6207, 0.5564, 0.7302], ["O", 0.5608, 0.5211, 0.9343], ["Ta", 0.3616, 0.137, 0.6534], ["O", 0.3105, 0.0639, 0.7026], ["O", 0.2206, 0.144, 0.9755], ["O", 0.4697, 0.5924, 0.6192], ["O", 0.8789, 0.8541, 0.4972], ["Ta", 0.5482, 0.8067, 0.6705], ["O", 0.6408, 0.3307, 0.7192], ["O", 0.6276, 0.8311, 0.515], ["O", 0.0397, 0.795, 0.5595], ["Ta", 0.9046, 0.858, 0.557], ["O", 0.4822, 0.2618, 0.9517], ["O", 0.9668, 0.8821, 0.8284], ["P", 0.9441, 0.9533, 0.945], ["O", 0.5049, 0.6137, 0.5049], ["O", 0.8514, 0.2233, 0.8249], ["P", 0.0715, 0.0744, 0.546], ["P", 0.5911, 0.2122, 0.5995], ["O", 0.4393, 0.0622, 0.759], ["P", 0.1356, 0.6419, 0.7921], ["O", 0.8276, 0.3476, 0.6665], ["O", 0.0096, 0.4335, 0.8089], ["O", 0.0915, 0.7215, 0.6349], ["Ta", 0.6436, 0.6505, 0.9334], ["O", 0.9833, 0.278, 0.7635], ["Ta", 0.9462, 0.5255, 0.8428], ["Ta", 0.212, 0.0914, 0.8473], ["O", 0.4548, 0.6812, 0.6843], ["O", 0.4406, 0.4057, 0.4799], ["P", 0.6011, 0.6628, 0.7485], ["O", 0.1704, 0.5504, 0.5817], ["Ta", 0.4314, 0.9567, 0.9034], ["O", 0.6158, 0.7582, 0.7235], ["O", 0.6266, 0.4306, 0.5248], ["O", 0.8452, 0.943, 0.68], ["O", 0.5908, 0.639, 0.8796], ["O", 0.8423, 0.22, 0.6126], ["P", 0.1959, 0.2039, 0.9386], ["O", 0.1161, 0.7586, 0.7809], ["O", 0.0627, 0.6249, 0.8285], ["Ta", 0.1443, 0.5837, 0.6334], ["O", 0.4764, 0.9082, 0.712], ["O", 0.7715, 0.5951, 0.9488], ["O", 0.4203, 0.4822, 0.5596], ["O", 0.3344, 0.2854, 0.6656], ["O", 0.2942, 0.2747, 0.9261], ["O", 0.3462, 0.285, 0.7403], ["Ta", 0.7036, 0.9302, 0.911], ["O", 0.1997, 0.1388, 0.6524], ["Ta", 0.7501, 0.6459, 0.6116], ["O", 0.9731, 0.9118, 0.9012], ["O", 0.1308, 0.9311, 0.6589], ["O", 0.3512, 0.9051, 0.5302], ["O", 0.5657, 0.2715, 0.5626], ["O", 0.2351, 0.8667, 0.951], ["O", 0.6387, 0.6144, 0.5713], ["O", 0.3878, 0.827, 0.9911], ["O", 0.7437, 0.1663, 0.6723], ["P", 0.9134, 0.9814, 0.7155], ["O", 0.833, 0.0071, 0.9388], ["O", 0.9535, 0.92, 0.6053], ["O", 0.3692, 0.4043, 0.9762], ["O", 0.1621, 0.9463, 0.7408], ["Ta", 0.2913, 0.3989, 0.7], ["O", 0.1674, 0.4937, 0.9512], ["O", 0.6501, 0.9581, 0.9598], ["O", 0.8447, 0.4308, 0.4933], ["O", 0.4065, 0.0255, 0.9477], ["O", 0.957, 0.8882, 0.7389], ["O", 0.9725, 0.1374, 0.5616], ["O", 0.2189, 0.4288, 0.5104], ["P", 0.7709, 0.2617, 0.645], ["O", 0.1008, 0.2751, 0.9442], ["Ta", 0.515, 0.9218, 0.5158], ["Ta", 0.5367, 0.4972, 0.879], ["O", 0.1925, 0.4742, 0.6684], ["O", 0.732, 0.3753, 0.9553], ["O", 0.5089, 0.9633, 0.5692], ["Ta", 0.4701, 0.3675, 0.5312], ["O", 0.4208, 0.4024, 0.903], ["O", 0.7046, 0.7884, 0.9131], ["O", 0.1588, 0.9736, 0.8232], ["O", 0.1419, 0.1495, 0.5236], ["O", 0.3492, 0.0287, 0.6165], ["O", 0.7787, 0.2079, 0.523], ["Ta", 0.0972, 0.864, 0.6084], ["O", 0.4221, 0.5235, 0.8405], ["O", 0.0073, 0.5078, 0.6351], ["O", 0.8124, 0.9892, 0.5538], ["O", 0.4013, 0.8124, 0.9172], ["O", 0.4383, 0.8787, 0.466], ["P", 0.3957, 0.3405, 0.94], ["O", 0.8176, 0.7576, 0.5796], ["O", 0.9372, 0.4747, 0.7142], ["O", 0.0348, 0.562, 0.5045], ["P", 0.9259, 0.9556, 0.8601], ["O", 0.6269, 0.3817, 0.8752], ["O", 0.3019, 0.1519, 0.8104], ["Ta", 0.7451, 0.3105, 0.8488], ["Ta", 0.3779, 0.8967, 0.5872], ["O", 0.9612, 0.0686, 0.8559], ["O", 0.4386, 0.7532, 0.5667], ["O", 0.0196, 0.9882, 0.5192], ["Ta", 0.9815, 0.175, 0.8053], ["O", 0.4919, 0.0975, 0.6873], ["P", 0.7348, 0.5767, 0.8035], ["Ta", 0.1688, 0.5553, 0.5253], ["O", 0.1838, 0.1313, 0.9024], ["O", 0.5726, 0.9691, 0.8855], ["O", 0.7407, 0.2113, 0.8926], ["O", 0.6417, 0.9337, 0.6647], ["O", 0.3108, 0.4915, 0.7467], ["O", 0.2401, 0.8413, 0.5943], ["P", 0.3256, 0.788, 0.954], ["O", 0.9509, 0.4397, 0.9757], ["O", 0.0263, 0.0206, 0.9621], ["O", 0.6195, 0.0298, 0.7353], ["Ta", 0.3074, 0.1535, 0.7538], ["O", 0.8941, 0.2297, 0.9644], ["P", 0.4033, 0.6019, 0.6556], ["Ta", 0.0338, 0.5374, 0.9478], ["O", 0.6693, 0.3112, 0.8015], ["Ta", 0.4937, 0.6214, 0.5593], ["O", 0.7392, 0.6309, 0.4973], ["O", 0.4489, 0.8437, 0.6348], ["O", 0.777, 0.4945, 0.7743], ["O", 0.0971, 0.5656, 0.7601], ["O", 0.6426, 0.5248, 0.8234], ["O", 0.2529, 0.6263, 0.8017], ["Ta", 0.8182, 0.13, 0.5646], ["O", 0.3975, 0.4942, 0.677], ["O", 0.5776, 0.7081, 0.9764], ["Ta", 0.88, 0.5066, 0.6623], ["O", 0.3362, 0.0125, 0.8684], ["O", 0.67, 0.1237, 0.5913], ["O", 0.8051, 0.947, 0.8653], ["O", 0.4925, 0.6595, 0.7706], ["O", 0.1084, 0.1985, 0.8319], ["O", 0.1525, 0.3685, 0.7284], ["Ta", 0.3952, 0.5473, 0.7865], ["O", 0.9979, 0.0581, 0.7007], ["Ta", 0.7193, 0.0298, 0.6927], ["O", 0.3012, 0.6727, 0.9547], ["O", 0.0368, 0.6674, 0.9703], ["O", 0.8241, 0.0422, 0.7373], ["O", 0.8641, 0.6513, 0.6539], ["O", 0.8247, 0.5451, 0.5722], ["Ta", 0.7494, 0.5133, 0.5266], ["P", 0.4997, 0.0214, 0.7231], ["O", 0.6486, 0.7286, 0.6407], ["O", 0.7412, 0.512, 0.6393], ["O", 0.2523, 0.6659, 0.5103], ["O", 0.5577, 0.0413, 0.4892], ["O", 0.4904, 0.4379, 0.7738], ["Ta", 0.0721, 0.9084, 0.7798], ["O", 0.1672, 0.1498, 0.7402], ["O", 0.9997, 0.0483, 0.7805], ["Ta", 0.7583, 0.2395, 0.9471], ["O", 0.9959, 0.535, 0.8941], ["Ta", 0.0327, 0.4166, 0.7508], ["Ta", 0.6339, 0.4109, 0.76], ["O", 0.6605, 0.2935, 0.6272], ["O", 0.841, 0.4219, 0.8576], ["O", 0.2902, 0.6384, 0.6453]]}, "structure_after_r2scan": {"lattice_angstrom": [[12.697, 0.0, 0.0], [0.0, 12.697, 0.0], [0.0, 0.0, 33.994]], "sites_fractional": [["Ga", 0.9576, 0.9492, 0.4684], ["In", 0.2277, 0.2542, 0.4885], ["Ga", 0.9545, 0.4926, 0.4604], ["In", 0.2875, 0.7928, 0.4768], ["Ga", 0.4898, 0.003, 0.4379], ["In", 0.7614, 0.2798, 0.4656], ["Ga", 0.4869, 0.523, 0.4562], ["In", 0.728, 0.7785, 0.4694], ["Sb", 0.1002, 0.3605, 0.4264], ["Sb", 0.3601, 0.153, 0.4208], ["Sb", 0.117, 0.8683, 0.4268], ["Sb", 0.3638, 0.6453, 0.4161], ["Sb", 0.618, 0.3879, 0.4169], ["Sb", 0.8841, 0.1224, 0.4265], ["Sb", 0.6241, 0.8741, 0.406], ["Sb", 0.873, 0.648, 0.419], ["Ga", 0.9986, 0.2441, 0.3741], ["In", 0.2454, 0.0021, 0.3762], ["Ga", 0.0055, 0.7497, 0.3736], ["In", 0.2399, 0.4917, 0.3766], ["Ga", 0.4989, 0.2536, 0.3736], ["In", 0.7623, 0.0126, 0.3711], ["Ga", 0.495, 0.744, 0.3695], ["In", 0.7582, 0.5088, 0.3723], ["Sb", 0.1164, 0.125, 0.3268], ["Sb", 0.3836, 0.375, 0.3268], ["Sb", 0.1164, 0.625, 0.3268], ["Sb", 0.3836, 0.875, 0.3268], ["Sb", 0.6164, 0.125, 0.3268], ["Sb", 0.8836, 0.375, 0.3268], ["Sb", 0.6164, 0.625, 0.3268], ["Sb", 0.8836, 0.875, 0.3268], ["Ga", 0.0, 0.0, 0.2801], ["In", 0.25, 0.25, 0.2801], ["Ga", 0.0, 0.5, 0.2801], ["In", 0.25, 0.75, 0.2801], ["Ga", 0.5, 0.0, 0.2801], ["In", 0.75, 0.25, 0.2801], ["Ga", 0.5, 0.5, 0.2801], ["In", 0.75, 0.75, 0.2801], ["Sb", 0.1164, 0.375, 0.2335], ["Sb", 0.3836, 0.125, 0.2335], ["Sb", 0.1164, 0.875, 0.2335], ["Sb", 0.3836, 0.625, 0.2335], ["Sb", 0.6164, 0.375, 0.2335], ["Sb", 0.8836, 0.125, 0.2335], ["Sb", 0.6164, 0.875, 0.2335], ["Sb", 0.8836, 0.625, 0.2335], ["Ga", 0.0, 0.25, 0.1868], ["In", 0.25, 0.0, 0.1868], ["Ga", 0.0, 0.75, 0.1868], ["In", 0.25, 0.5, 0.1868], ["Ga", 0.5, 0.25, 0.1868], ["In", 0.75, 0.0, 0.1868], ["Ga", 0.5, 0.75, 0.1868], ["In", 0.75, 0.5, 0.1868], ["Sb", 0.1164, 0.125, 0.1401], ["Sb", 0.3836, 0.375, 0.1401], ["Sb", 0.1164, 0.625, 0.1401], ["Sb", 0.3836, 0.875, 0.1401], ["Sb", 0.6164, 0.125, 0.1401], ["Sb", 0.8836, 0.375, 0.1401], ["Sb", 0.6164, 0.625, 0.1401], ["Sb", 0.8836, 0.875, 0.1401], ["Ga", 0.9999, 0.0003, 0.0928], ["In", 0.2506, 0.2503, 0.0902], ["Ga", 0.0035, 0.4976, 0.0928], ["In", 0.2439, 0.7542, 0.0936], ["Ga", 0.4957, 0.0055, 0.0971], ["In", 0.7561, 0.2445, 0.0914], ["Ga", 0.507, 0.4913, 0.0954], ["In", 0.7505, 0.7486, 0.0957], ["Sb", 0.1253, 0.3872, 0.0428], ["Sb", 0.3908, 0.1177, 0.0451], ["Sb", 0.1208, 0.8831, 0.0439], ["Sb", 0.3837, 0.6165, 0.0544], ["Sb", 0.6252, 0.3809, 0.045], ["Sb", 0.8993, 0.128, 0.0432], ["Sb", 0.6171, 0.8837, 0.0552], ["Sb", 0.8804, 0.6259, 0.0484], ["Ga", 0.9997, 0.2847, 0.9885], ["In", 0.2704, 0.9868, 0.9935], ["Ga", 0.987, 0.7624, 0.0039], ["In", 0.268, 0.5269, 0.9935], ["Ga", 0.5282, 0.232, 0.0025], ["In", 0.7322, 0.0158, 0.0061], ["Ga", 0.4955, 0.7558, 0.0175], ["In", 0.7772, 0.487, 0.9952], ["O", 0.909, 0.8449, 0.9678], ["O", 0.4732, 0.176, 0.6192], ["O", 0.3565, 0.2549, 0.5277], ["Ta", 0.1377, 0.0349, 0.6902], ["O", 0.6816, 0.6612, 0.7765], ["O", 0.658, 0.1663, 0.9834], ["O", 0.8204, 0.6039, 0.822], ["O", 0.1133, 0.0067, 0.5773], ["O", 0.605, 0.5362, 0.727], ["O", 0.545, 0.5157, 0.9341], ["Ta", 0.3452, 0.124, 0.6515], ["O", 0.2949, 0.0496, 0.7002], ["O", 0.2087, 0.1334, 0.9742], ["O", 0.4582, 0.572, 0.616], ["O", 0.8651, 0.8535, 0.4962], ["Ta", 0.5373, 0.7902, 0.6667], ["O", 0.6158, 0.3078, 0.7195], ["O", 0.6167, 0.8249, 0.5123], ["O", 0.0214, 0.7912, 0.5577], ["Ta", 0.8877, 0.8592, 0.5557], ["O", 0.4755, 0.2571, 0.9507], ["O", 0.9555, 0.8697, 0.8264], ["P", 0.9349, 0.9437, 0.943], ["O", 0.4912, 0.6061, 0.5022], ["O", 0.8407, 0.2157, 0.8243], ["P", 0.0569, 0.0705, 0.5458], ["P", 0.5741, 0.2086, 0.5996], ["O", 0.4238, 0.0455, 0.756], ["P", 0.1224, 0.6298, 0.7904], ["O", 0.8018, 0.3392, 0.6707], ["O", 0.9981, 0.4208, 0.8078], ["O", 0.0781, 0.7122, 0.6315], ["Ta", 0.631, 0.6439, 0.9326], ["O", 0.9698, 0.2649, 0.7619], ["Ta", 0.9352, 0.5131, 0.8419], ["Ta", 0.2029, 0.0805, 0.8465], ["O", 0.4416, 0.6667, 0.6799], ["O", 0.4311, 0.3968, 0.4756], ["P", 0.5885, 0.6438, 0.745], ["O", 0.1537, 0.5377, 0.5799], ["Ta", 0.4224, 0.9507, 0.903], ["O", 0.603, 0.7375, 0.7189], ["O", 0.6147, 0.4211, 0.5191], ["O", 0.8333, 0.9269, 0.6797], ["O", 0.5805, 0.627, 0.878], ["O", 0.8229, 0.2276, 0.6113], ["P", 0.1856, 0.1952, 0.9378], ["O", 0.1046, 0.7465, 0.7789], ["O", 0.0515, 0.613, 0.827], ["Ta", 0.131, 0.5744, 0.6311], ["O", 0.464, 0.8919, 0.7091], ["O", 0.7588, 0.5884, 0.9465], ["O", 0.4025, 0.4734, 0.5542], ["O", 0.3148, 0.2738, 0.6635], ["O", 0.287, 0.2619, 0.9254], ["O", 0.3343, 0.2708, 0.738], ["Ta", 0.692, 0.9244, 0.9095], ["O", 0.1831, 0.1248, 0.6507], ["Ta", 0.7416, 0.6348, 0.6054], ["O", 0.9624, 0.8989, 0.8989], ["O", 0.1154, 0.9177, 0.6577], ["O", 0.3427, 0.889, 0.5275], ["O", 0.5521, 0.2772, 0.5646], ["O", 0.2336, 0.8643, 0.9484], ["O", 0.6269, 0.6001, 0.5669], ["O", 0.381, 0.8228, 0.9913], ["O", 0.7354, 0.1501, 0.6697], ["P", 0.9005, 0.9664, 0.7153], ["O", 0.8247, 0.9974, 0.9361], ["O", 0.9416, 0.919, 0.6036], ["O", 0.3556, 0.3942, 0.9759], ["O", 0.1496, 0.9341, 0.7393], ["Ta", 0.275, 0.3873, 0.6982], ["O", 0.1623, 0.4868, 0.9475], ["O", 0.6425, 0.9546, 0.9584], ["O", 0.8333, 0.4293, 0.4886], ["O", 0.4006, 0.0218, 0.9466], ["O", 0.9455, 0.8737, 0.7383], ["O", 0.9606, 0.1351, 0.5627], ["O", 0.2085, 0.4167, 0.5075], ["P", 0.7523, 0.2548, 0.6462], ["O", 0.0926, 0.2685, 0.9436], ["Ta", 0.5055, 0.9168, 0.5131], ["Ta", 0.5219, 0.4881, 0.8792], ["O", 0.1769, 0.4665, 0.6672], ["O", 0.7234, 0.3704, 0.9529], ["O", 0.4944, 0.9552, 0.5672], ["Ta", 0.4574, 0.3587, 0.5272], ["O", 0.4064, 0.3943, 0.9025], ["O", 0.6871, 0.7823, 0.9112], ["O", 0.1488, 0.963, 0.8215], ["O", 0.1262, 0.1432, 0.5218], ["O", 0.3348, 0.0164, 0.6148], ["O", 0.7706, 0.208, 0.5218], ["Ta", 0.0834, 0.856, 0.6059], ["O", 0.4085, 0.5164, 0.8393], ["O", 0.9902, 0.5011, 0.6331], ["O", 0.7973, 0.9908, 0.5534], ["O", 0.401, 0.8055, 0.9176], ["O", 0.4296, 0.8793, 0.4631], ["P", 0.3848, 0.3317, 0.9399], ["O", 0.7993, 0.7601, 0.5794], ["O", 0.9264, 0.4605, 0.7124], ["O", 0.0293, 0.5543, 0.5015], ["P", 0.9138, 0.9422, 0.8586], ["O", 0.6138, 0.3754, 0.8741], ["O", 0.29, 0.1428, 0.809], ["Ta", 0.7314, 0.2992, 0.8483], ["Ta", 0.3668, 0.885, 0.5843], ["O", 0.9482, 0.0555, 0.8535], ["O", 0.4233, 0.7391, 0.5661], ["O", 0.0002, 0.9853, 0.5198], ["Ta", 0.9692, 0.1625, 0.8044], ["O", 0.4759, 0.082, 0.6844], ["P", 0.7246, 0.5601, 0.7993], ["Ta", 0.161, 0.5436, 0.5233], ["O", 0.172, 0.1259, 0.9006], ["O", 0.5622, 0.9669, 0.8841], ["O", 0.7248, 0.2014, 0.8914], ["O", 0.632, 0.9176, 0.6629], ["O", 0.2997, 0.4771, 0.745], ["O", 0.225, 0.8354, 0.5912], ["P", 0.3215, 0.7835, 0.9537], ["O", 0.9453, 0.432, 0.9752], ["O", 0.0183, 0.0126, 0.958], ["O", 0.6045, 0.016, 0.7323], ["Ta", 0.2946, 0.1406, 0.7523], ["O", 0.8853, 0.2244, 0.9601], ["P", 0.3902, 0.5863, 0.6518], ["Ta", 0.0279, 0.5282, 0.9464], ["O", 0.6536, 0.2952, 0.8012], ["Ta", 0.4794, 0.6092, 0.5564], ["O", 0.7111, 0.6199, 0.4874], ["O", 0.4372, 0.8324, 0.632], ["O", 0.7621, 0.475, 0.7701], ["O", 0.0835, 0.5536, 0.7584], ["O", 0.6321, 0.5131, 0.8201], ["O", 0.2401, 0.6139, 0.7991], ["Ta", 0.8053, 0.132, 0.5642], ["O", 0.3816, 0.4805, 0.674], ["O", 0.5709, 0.7033, 0.9763], ["Ta", 0.8651, 0.4952, 0.6601], ["O", 0.3241, 0.003, 0.8672], ["O", 0.6542, 0.123, 0.5891], ["O", 0.7936, 0.9334, 0.863], ["O", 0.4806, 0.6442, 0.7674], ["O", 0.0964, 0.1868, 0.8295], ["O", 0.1387, 0.3554, 0.7265], ["Ta", 0.3822, 0.5353, 0.7855], ["O", 0.9826, 0.0443, 0.6997], ["Ta", 0.7074, 0.0146, 0.6911], ["O", 0.2952, 0.6685, 0.9545], ["O", 0.0301, 0.6593, 0.9679], ["O", 0.8094, 0.0256, 0.7367], ["O", 0.8353, 0.6383, 0.6548], ["O", 0.8184, 0.5627, 0.5613], ["Ta", 0.733, 0.5114, 0.5202], ["P", 0.4847, 0.0055, 0.7201], ["O", 0.6313, 0.7122, 0.635], ["O", 0.749, 0.4878, 0.6245], ["O", 0.2448, 0.654, 0.5084], ["O", 0.55, 0.0381, 0.4883], ["O", 0.4762, 0.4241, 0.774], ["Ta", 0.0614, 0.897, 0.7793], ["O", 0.1549, 0.1384, 0.7384], ["O", 0.9877, 0.0365, 0.7785], ["Ta", 0.7482, 0.234, 0.9458], ["O", 0.9824, 0.5235, 0.8931], ["Ta", 0.0187, 0.4035, 0.7495], ["Ta", 0.6176, 0.3921, 0.7592], ["O", 0.6381, 0.2827, 0.631], ["O", 0.8262, 0.4123, 0.8554], ["O", 0.2787, 0.6256, 0.6405]]}, "definitions": "The barrier for holes is the channel's valence edge less the insulator's, and that for electrons is the insulator's conduction edge less the channel's. By our own rule, the glass's valence edge passes over one filled level for every 20 anions, which in oxides usually puts it 0.2 to 0.7 eV under the highest, and with nitrogen can put it further. Its conduction edge passes over up to as many empty levels that are spread over fewer than ten atoms.", "notes_on_the_results": {"caveats": ["The channel has next to no gap in this calculation, and any that the real one has would lower the barrier for electrons."]}, "run_times": ["r²SCAN and HSE06 on the channel's crystal in our DFT code (8 atoms): 296 s on 16 vCPUs (Intel Xeon).", "melt, quench and vibrations of the glass with PET-MAD, 6 runs (105 atoms): 1,186 to 1,490 s each on 4 vCPUs (Intel Xeon).", "r²SCAN relaxation of the glass in our DFT code, 6 runs (105 atoms): 248 to 983 s each on 16 vCPUs (AMD EPYC, Intel Xeon).", "levels of the glass in our DFT code, once with HSE06 and twice with dielectric-dependent PBE0, 6 runs (105 atoms): 275 to 430 s each on 16 vCPUs (AMD EPYC, Intel Xeon).", "melt and quench of the insulator on the channel with PET-MAD, 10 runs (261 atoms): 1,205 to 3,281 s each on 16 vCPUs (AMD EPYC).", "r²SCAN relaxation of the stack in our DFT code, 10 runs (261 atoms): 444 to 1,252 s each on 16 vCPUs (AMD EPYC, Intel Xeon)."]}